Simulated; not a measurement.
{"formula": "RbMnSbTe3", "space_group": "P2_1/m", "property": "Bader charges", "method": {"name": "r²SCAN+rVV10, with Bader's analysis of the density", "program": "our DFT code", "known_error": "In our tests on over 100 crystals, our DFT code's and VASP's mean charges of an element differed by 0.01 e in the median, and by about 0.3 e at most, in perchlorates, where our DFT code's match a calculation with all the electrons."}, "notes": ["Sites are numbered by element in the order of the structure's list, and are given only where an element's atoms differ by 0.05 e or more.", "A Bader charge is not an oxidation state: in a salt it's usually smaller, and in an alloy it also counts how the atoms share the space.", "Our own script averages the atoms' charges, and gives any maximum of the density on a bond between two like atoms of a non-metal or metalloid to those atoms.", "The values leave out spin–orbit coupling.", "The remaining notes are on the crystal's structure and ground state.", "Without a U, the gap in r²SCAN+rVV10 of a compound with moments on an open d shell can be several times too narrow.", "With spin–orbit coupling a gap in r²SCAN+rVV10 is usually too narrow, so it needn't be nearer the real one than the gap without.", "r²SCAN+rVV10 can choose the wrong magnetic order, or give one to a crystal that really has none."], "caution": "The crystal's structure or ground state is in some doubt; see the notes after the results.", "structure": {"cell": {"a": 9.902, "b": 4.432, "c": 10.419, "beta": 107.74}, "sites": [["Rb", "2e", 0.2007, 0.25, 0.242], ["Mn", "2e", 0.0774, 0.25, 0.6017], ["Sb", "2e", 0.6675, 0.25, 0.126], ["Te", "2e", 0.1181, 0.25, 0.8728], ["Te", "2e", 0.54, 0.25, 0.8395], ["Te", "2e", 0.7954, 0.25, 0.468]], "relaxed_in": "r²SCAN+rVV10", "starting_structure": "a calculated one from the Alexandria database"}, "values": {"mean_charges_e": {"Rb": 0.79, "Mn": 0.89, "Sb": 0.7, "Te": -0.79}, "charges_of_unlike_sites_e": {"Te1": -0.79, "Te2": -0.61, "Te3": -0.98}, "mean_basin_volumes_Å3": {"Rb": 29.5, "Mn": 16.1, "Sb": 25.3, "Te": 46.2}}, "ground_state": {"method": "r²SCAN+rVV10", "program": "our DFT code", "energy_above_hull_meV_per_atom": 11, "magnetic_order": "antiferromagnetic"}, "notes_on_the_results": {"notes": ["The basins leave out 4% of the cell, where the density is under 0.001 electrons per bohr³.", "The remaining notes are on the crystal's structure and ground state.", "The ground state's band edges weren't searched for again with spin–orbit coupling, so its gap with that may be too wide."]}, "run_times": {"this_property": ["Our DFT code, r²SCAN+rVV10 single point with Bader charges (24 atoms, 56 k-points, spin-polarised): 1.9 min on 16 vCPUs (Intel Xeon)."]}}